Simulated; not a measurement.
{"material": "amorphous Zr₀.₈Al₀.₂O₁.₃₈N₀.₃₅ on GaN", "family": "amorphous insulators on GaN and silicon carbide", "design": {"channel": "GaN", "host": "Zr", "guest": "Al", "share": 0.2, "nitrogen": 0.2}, "what": "one cell of amorphous Zr₀.₈Al₀.₂O₁.₃₈N₀.₃₅", "formula": "Al8Zr32N14O55", "method": "Quenched from the melt with the learned potential PET-MAD, which also gave the vibrations, and relaxed with its cell in r²SCAN (our DFT code). The gap with vibrations is from one snapshot, so its difference from the gap at rest is noisy. A gap is at Γ. It passes over one filled level for every 20 anions, and up to as many empty ones that are spread over fewer than ten atoms. The optical permittivity is from r²SCAN in VASP.", "check_against_measurements": {"summary": "Barriers for holes were compared with 18 photoemission values from three groups, mostly of simple oxides on GaN. A change of insulator within one group's values was 0.63 eV off, against 1.03 eV for predicting no change, but among the metal oxides alone it was hardly better than predicting no change. Barriers for electrons failed the same check (1.6 eV off, no better than no change), and oxynitrides, the interface's own dipole and the other properties are unchecked.", "properties": {"barrier for holes": {"bar": "missed, with an error in a change of 0.63 eV, where 0.5 was allowed and predicting no change gives 1.03", "least_change_taken_as_resolved": "0.65 eV"}}, "failed": {"barrier for electrons": "an error in a change of 1.63 eV, against a bar of 0.50 and 1.60 for predicting no change"}}, "known_limit": "Against 12 measured cases on GaN and SiC, ten of this method's conduction edges were within about 0.8 eV, as often high as low. MgO's was about 3 eV too low, and that of an oxide of Al and Ti 1.5 eV too high. So a change in the barrier for electrons between insulators was no better than predicting none.", "caveats": ["By our own rule, a cell is partly crystallised if its cations' strongest Bragg peak is over half a perfect crystal's. Glassy ones have 0.15 to 0.4 of it, and some lie between.", "The hybrid's gaps of these glasses can miss those of real films by about 2 eV either way. Silica's is 9.9 eV against a measured 8.9 (Afanas'ev and Stesmans, 2000), and MgO's barriers on GaN are 2.3 eV for holes and 0.1 for electrons, against a measured 1.2 and 2.8 (Supardan and colleagues, 2019)."], "quench_ps": 13.8, "partly_crystallised": false, "density_g_cm3": 4.972, "optical_permittivity_zz": 4.721, "gap_ev": {"r2scan": 3.486, "hse06": 4.359, "dielectric_dependent_pbe0": 4.797, "dielectric_dependent_pbe0_with_vibrations": 4.54}, "cations": {"Al": {"anions_around": 4.25, "median_bond_angstrom": 1.809}, "Zr": {"anions_around": 6.25, "median_bond_angstrom": 2.143}}, "largest_force_left_ev_angstrom": 0.031, "structure_from_learned_potential": {"lattice_angstrom": [[11.197, 0.0, 0.0], [0.0, 11.197, 0.0], [0.0, 0.0, 11.197]], "sites_fractional": [["O", 0.4336, 0.5237, 0.8817], ["O", 0.1036, 0.4769, 0.2255], ["O", 0.2812, 0.2749, 0.5153], ["O", 0.0423, 0.3788, 0.5255], ["N", 0.1843, 0.5586, 0.4352], ["O", 0.8305, 0.9306, 0.7209], ["Zr", 0.296, 0.6494, 0.9524], ["Zr", 0.4332, 0.7612, 0.1759], ["Zr", 0.9347, 0.841, 0.2849], ["O", 0.5414, 0.9159, 0.7136], ["Zr", 0.765, 0.2528, 0.2835], ["O", 0.4188, 0.0348, 0.8991], ["N", 0.7958, 0.3755, 0.6152], ["Zr", 0.4525, 0.2978, 0.1952], ["Zr", 0.8571, 0.379, 0.9647], ["O", 0.3597, 0.4392, 0.6837], ["Zr", 0.28, 0.5119, 0.2733], ["Zr", 0.3644, 0.3487, 0.8533], ["N", 0.0422, 0.2889, 0.9729], ["O", 0.4715, 0.6864, 0.0234], ["Al", 0.8829, 0.7615, 0.5511], ["Zr", 0.1956, 0.73, 0.5176], ["Zr", 0.969, 0.126, 0.1037], ["O", 0.7191, 0.5021, 0.9676], ["N", 0.8813, 0.0271, 0.2379], ["N", 0.9039, 0.0121, 0.9818], ["Zr", 0.3008, 0.0339, 0.0414], ["O", 0.9403, 0.6455, 0.253], ["O", 0.5676, 0.8904, 0.1688], ["N", 0.2224, 0.4662, 0.9633], ["Al", 0.0984, 0.4184, 0.8671], ["O", 0.2196, 0.9074, 0.6301], ["O", 0.7412, 0.7583, 0.9481], ["O", 0.1059, 0.8224, 0.3633], ["Zr", 0.5351, 0.0317, 0.2818], ["O", 0.262, 0.869, 0.9526], ["Al", 0.5638, 0.5161, 0.3126], ["N", 0.5343, 0.9254, 0.4422], ["O", 0.5412, 0.2451, 0.5609], ["Al", 0.4311, 0.2923, 0.4629], ["N", 0.8484, 0.8787, 0.4458], ["O", 0.7391, 0.2581, 0.873], ["O", 0.1637, 0.0398, 0.8151], ["Zr", 0.7364, 0.5505, 0.5949], ["Zr", 0.7406, 0.9554, 0.0801], ["Zr", 0.3563, 0.9242, 0.7698], ["Al", 0.1912, 0.3277, 0.0541], ["O", 0.2725, 0.3321, 0.1907], ["O", 0.1087, 0.6775, 0.935], ["O", 0.6023, 0.4799, 0.7087], ["Zr", 0.4578, 0.5955, 0.7105], ["N", 0.503, 0.329, 0.0178], ["Zr", 0.5038, 0.7486, 0.4748], ["Zr", 0.5499, 0.5045, 0.0272], ["O", 0.3285, 0.912, 0.1888], ["O", 0.8662, 0.3904, 0.3324], ["O", 0.6284, 0.5781, 0.4501], ["O", 0.6188, 0.3563, 0.2791], ["O", 0.6756, 0.0992, 0.3791], ["O", 0.4739, 0.66, 0.3172], ["O", 0.8699, 0.1751, 0.4369], ["O", 0.387, 0.0633, 0.6356], ["Zr", 0.0743, 0.6227, 0.1158], ["Al", 0.8198, 0.0302, 0.3963], ["O", 0.148, 0.5915, 0.6778], ["O", 0.8894, 0.6132, 0.4867], ["O", 0.4467, 0.1827, 0.3478], ["O", 0.9652, 0.4852, 0.823], ["O", 0.0698, 0.0931, 0.5531], ["Zr", 0.8091, 0.0832, 0.8248], ["O", 0.9264, 0.5337, 0.0493], ["Al", 0.236, 0.8989, 0.3167], ["Zr", 0.5592, 0.0471, 0.5814], ["O", 0.7087, 0.1249, 0.6652], ["O", 0.4499, 0.4876, 0.1815], ["Zr", 0.9868, 0.5069, 0.3751], ["O", 0.4234, 0.4287, 0.3862], ["O", 0.4996, 0.239, 0.805], ["O", 0.6601, 0.1158, 0.1453], ["O", 0.1714, 0.3199, 0.7619], ["Zr", 0.2038, 0.4403, 0.5803], ["O", 0.654, 0.5782, 0.1811], ["N", 0.1278, 0.0441, 0.0845], ["Zr", 0.0414, 0.9696, 0.687], ["N", 0.2623, 0.6557, 0.1482], ["Zr", 0.0749, 0.8953, 0.9771], ["O", 0.7905, 0.8051, 0.175], ["O", 0.0313, 0.7826, 0.6009], ["O", 0.269, 0.2192, 0.9589], ["O", 0.3693, 0.6667, 0.5706], ["O", 0.0178, 0.8398, 0.8162], ["Zr", 0.2425, 0.0945, 0.5253], ["Zr", 0.7035, 0.8174, 0.7797], ["Zr", 0.5553, 0.1469, 0.9624], ["Zr", 0.7878, 0.6461, 0.0907], ["O", 0.3696, 0.7368, 0.7977], ["Al", 0.1057, 0.1881, 0.8422], ["N", 0.8261, 0.6904, 0.697], ["O", 0.3252, 0.8063, 0.4086], ["O", 0.2401, 0.0442, 0.3644], ["O", 0.0309, 0.8022, 0.1197], ["O", 0.4401, 0.1205, 0.1227], ["Zr", 0.6502, 0.3007, 0.6991], ["Zr", 0.0043, 0.6638, 0.7649], ["O", 0.8421, 0.2782, 0.116], ["N", 0.967, 0.1549, 0.749], ["Zr", 0.9288, 0.2513, 0.5867], ["N", 0.6658, 0.0035, 0.9172], ["O", 0.5954, 0.7052, 0.646]]}, "structure_after_r2scan": {"lattice_angstrom": [[11.451, 0.106, -0.161], [0.106, 10.925, 0.1], [-0.161, 0.1, 11.247]], "sites_fractional": [["O", 0.435, 0.5185, 0.8816], ["O", 0.1044, 0.4837, 0.2366], ["O", 0.2806, 0.272, 0.5074], ["O", 0.0386, 0.3809, 0.5241], ["N", 0.1853, 0.5603, 0.446], ["O", 0.8074, 0.9273, 0.7233], ["Zr", 0.2909, 0.6477, 0.9527], ["Zr", 0.4557, 0.7525, 0.1693], ["Zr", 0.9437, 0.8452, 0.2878], ["O", 0.5333, 0.9142, 0.7238], ["Zr", 0.7677, 0.2612, 0.2722], ["O", 0.4196, 0.0237, 0.9066], ["N", 0.7902, 0.3768, 0.6126], ["Zr", 0.4462, 0.2973, 0.1949], ["Zr", 0.869, 0.3836, 0.9629], ["O", 0.3601, 0.4326, 0.6848], ["Zr", 0.2792, 0.5163, 0.2745], ["Zr", 0.3698, 0.3408, 0.8583], ["N", 0.0448, 0.2793, 0.9721], ["O", 0.4678, 0.6882, 0.0104], ["Al", 0.8875, 0.7592, 0.5529], ["Zr", 0.2008, 0.7379, 0.5128], ["Zr", 0.9812, 0.1269, 0.1032], ["O", 0.7189, 0.4949, 0.9946], ["N", 0.8885, 0.0286, 0.2362], ["N", 0.9076, 0.0171, 0.9836], ["Zr", 0.3037, 0.0269, 0.0462], ["O", 0.9419, 0.6501, 0.2543], ["O", 0.5747, 0.8864, 0.1719], ["N", 0.2254, 0.4621, 0.9501], ["Al", 0.1105, 0.4372, 0.8359], ["O", 0.211, 0.9095, 0.6287], ["O", 0.7496, 0.7569, 0.9609], ["O", 0.1202, 0.8173, 0.3542], ["Zr", 0.5478, 0.0288, 0.2844], ["O", 0.2599, 0.8635, 0.9537], ["Al", 0.5535, 0.5193, 0.3115], ["N", 0.5483, 0.9285, 0.4498], ["O", 0.5353, 0.2456, 0.5656], ["Al", 0.4279, 0.2873, 0.4622], ["N", 0.8771, 0.8908, 0.4547], ["O", 0.7544, 0.2655, 0.8653], ["O", 0.1595, 0.0361, 0.8157], ["Zr", 0.7305, 0.5558, 0.5922], ["Zr", 0.7548, 0.9574, 0.082], ["Zr", 0.3526, 0.9249, 0.7714], ["Al", 0.1922, 0.3247, 0.0421], ["O", 0.271, 0.3373, 0.1828], ["O", 0.1029, 0.6824, 0.9366], ["O", 0.604, 0.4823, 0.7112], ["Zr", 0.4543, 0.592, 0.7121], ["N", 0.4994, 0.3244, 0.0189], ["Zr", 0.4992, 0.7513, 0.4787], ["Zr", 0.5493, 0.5038, 0.0296], ["O", 0.3423, 0.9003, 0.1929], ["O", 0.8612, 0.4043, 0.3234], ["O", 0.6192, 0.5853, 0.4457], ["O", 0.6179, 0.3635, 0.2669], ["O", 0.6883, 0.1026, 0.364], ["O", 0.4467, 0.6598, 0.3253], ["O", 0.8726, 0.1865, 0.4305], ["O", 0.3804, 0.0589, 0.6315], ["Zr", 0.0713, 0.6273, 0.1178], ["Al", 0.8305, 0.0376, 0.3936], ["O", 0.1361, 0.5525, 0.7135], ["O", 0.8787, 0.6141, 0.4829], ["O", 0.4496, 0.1772, 0.3494], ["O", 0.9605, 0.4817, 0.8311], ["O", 0.0743, 0.1015, 0.5473], ["Zr", 0.8095, 0.0814, 0.8253], ["O", 0.926, 0.5405, 0.052], ["Al", 0.2438, 0.9026, 0.3093], ["Zr", 0.5542, 0.047, 0.5931], ["O", 0.7037, 0.1246, 0.6661], ["O", 0.4448, 0.4934, 0.1759], ["Zr", 0.9854, 0.5085, 0.3786], ["O", 0.4257, 0.4229, 0.3778], ["O", 0.5067, 0.2316, 0.8083], ["O", 0.6641, 0.1154, 0.1348], ["O", 0.1652, 0.3088, 0.7542], ["Zr", 0.2028, 0.4301, 0.5837], ["O", 0.6292, 0.6079, 0.1847], ["N", 0.1348, 0.0368, 0.0829], ["Zr", 0.0441, 0.9716, 0.6783], ["N", 0.2594, 0.6516, 0.141], ["Zr", 0.078, 0.8931, 0.9702], ["O", 0.792, 0.8085, 0.1899], ["O", 0.0377, 0.7616, 0.6057], ["O", 0.278, 0.2133, 0.9629], ["O", 0.3667, 0.6653, 0.5704], ["O", 0.0031, 0.8484, 0.8112], ["Zr", 0.2393, 0.0871, 0.5111], ["Zr", 0.6956, 0.8178, 0.789], ["Zr", 0.5534, 0.1361, 0.9696], ["Zr", 0.7855, 0.6458, 0.1064], ["O", 0.3595, 0.7354, 0.7925], ["Al", 0.0951, 0.1863, 0.837], ["N", 0.8244, 0.6896, 0.6962], ["O", 0.3272, 0.8381, 0.4311], ["O", 0.2234, 0.0535, 0.3455], ["O", 0.0261, 0.8082, 0.1175], ["O", 0.4435, 0.1143, 0.1293], ["Zr", 0.6506, 0.3015, 0.702], ["Zr", 0.9955, 0.6651, 0.77], ["O", 0.854, 0.279, 0.1169], ["N", 0.9631, 0.1445, 0.7402], ["Zr", 0.9259, 0.2555, 0.5836], ["N", 0.6709, 0.9995, 0.9168], ["O", 0.5897, 0.705, 0.6474]]}, "run_times": ["r²SCAN and HSE06 on the channel's crystal in our DFT code (4 atoms): 11 s on 16 vCPUs (Intel Xeon).", "melt, quench and vibrations of the glass with PET-MAD, 6 runs (109 atoms): 1,829 to 2,073 s each on 4 vCPUs (AMD EPYC).", "r²SCAN relaxation of the glass in our DFT code, 6 runs (109 atoms): 206 to 485 s each on 16 vCPUs (AMD EPYC, Intel Xeon).", "levels of the glass in our DFT code, once with HSE06 and twice with dielectric-dependent PBE0, 6 runs (109 atoms): 236 to 750 s each on 16 vCPUs (AMD EPYC, Intel Xeon).", "melt and quench of the insulator on the channel with PET-MAD, 10 runs (288 atoms): 1,097 to 1,921 s each on 16 vCPUs (AMD EPYC, Intel Xeon).", "r²SCAN relaxation of the stack in our DFT code, 10 runs (378 atoms): 381 to 958 s each on 16 vCPUs (AMD EPYC, Intel Xeon)."]}